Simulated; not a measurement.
{"formula": "Ta3CoB7", "space_group": "Cmcm", "property": "electric field gradients and quadrupole couplings", "method": {"name": "r²SCAN", "program": "dft", "known_error": "In our tests on 74 crystals, 83 quadrupole couplings of various elements lay typically 10% from the measured ones, and within 25% four times in five, though small ones can be far off."}, "notes": ["The gradients are for atoms at rest. Vzz is the tensor's principal value of largest size. A coupling is the size of eQVzz/h, for the isotope's tabulated quadrupole moment Q (Stone, IAEA, INDC(NDS)-0833, 2021). A site's number counts its element's sites in the structure's order.", "Spin–orbit coupling is left out, which can move the gradients at and beside Ta. In our tests it moved some heavy elements' by next to nothing, and Bi's in Bi₂Se₃ by over half.", "The remaining notes are on the crystal's structure and ground state.", "r²SCAN puts the magnetic metals Cr, Fe and Co too low in energy beside many of their compounds, so one that has been made can seem unstable, most of all where that element is among its competing phases."], "caution": "Some of these results are doubtful; see the notes after them.", "structure": {"cell": {"a": 3.163, "b": 14.301, "c": 8.706}, "sites": [["Ta", "4c", 0, 0.2481, 0.25], ["Ta", "8f", 0, 0.1071, 0.5547], ["Co", "4c", 0, 0.0498, 0.25], ["B", "4c", 0, 0.4295, 0.25], ["B", "8f", 0, 0.2727, 0.5329], ["B", "8f", 0, 0.3674, 0.651], ["B", "8f", 0, 0.4858, 0.5943]], "relaxed_in": "r²SCAN", "starting_structure": "a calculated one from the Alexandria database"}, "values": {"sites": {"Ta1": {"Vzz_1e21_V_per_m2": 3.8, "asymmetry": 0.14, "isotope": "181Ta", "quadrupole_coupling_size_MHz": 291, "highest_NQR_line_MHz": 62.3}, "Ta2": {"Vzz_1e21_V_per_m2": -3.95, "asymmetry": 0.22, "isotope": "181Ta", "quadrupole_coupling_size_MHz": 303, "highest_NQR_line_MHz": 64.6}, "Co": {"Vzz_1e21_V_per_m2": 1.51, "asymmetry": 0.84, "isotope": "59Co", "quadrupole_coupling_size_MHz": 15.4, "highest_NQR_line_MHz": 3.04}, "B1": {"Vzz_1e21_V_per_m2": 0.45, "asymmetry": 0.86, "Vzz_axis": "along b", "isotope": "11B", "quadrupole_coupling_size_MHz": 0.439, "highest_NQR_line_MHz": 0.245}, "B2": {"Vzz_1e21_V_per_m2": -0.48, "asymmetry": 0.09, "Vzz_axis": "towards a neighbouring B", "isotope": "11B", "quadrupole_coupling_size_MHz": 0.466, "highest_NQR_line_MHz": 0.234}, "B3": {"Vzz_1e21_V_per_m2": 0.45, "asymmetry": 0.5, "Vzz_axis": "along a", "isotope": "11B", "quadrupole_coupling_size_MHz": 0.445, "highest_NQR_line_MHz": 0.232}, "B4": {"Vzz_1e21_V_per_m2": -0.28, "asymmetry": 0.44, "Vzz_axis": "at 23° to its shortest bond (to B)", "isotope": "11B", "quadrupole_coupling_size_MHz": 0.271, "highest_NQR_line_MHz": 0.14}}}, "ground_state": {"method": "r²SCAN", "program": "dft", "energy_above_hull_meV_per_atom": 79, "magnetic_order": "none"}, "notes_on_the_results": {"notes": ["By Löwdin's projections, B1's p orbital along the axis of Vzz holds 0.88 electrons, and the two across it 0.91 each on average; B2's p orbital along the axis of Vzz holds 0.89 electrons, and the two across it 0.88 each on average; B3's p orbital along the axis of Vzz holds 0.91 electrons, and the two across it 0.88 each on average. These counts move charge from anions to cations, so they compare only between sites with like neighbours, and to about 0.03 electron. In our tests an imbalance of under 0.2 electron followed the gradient poorly.", "At Ta1, Ta2 and Co, a coarser mesh of k-points may change the gradient by up to a quarter, or by 0.04 × 10²¹ V/m² where it is small.", "Where the asymmetry is near 1, Vzz's sign and axis say little."]}, "run_times": {"this_property": ["r²SCAN single point with electric field gradients, 2 runs (22 atoms): 13 s (540 k-points) and 20 s (1,120 k-points) on 16 vCPUs (AMD EPYC).", "r²SCAN single point (22 atoms, 540 k-points): 17 s on 16 vCPUs (AMD EPYC).", "Together these used 13 vCPU-minutes."]}}